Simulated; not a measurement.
{"conductor": "CuAl2 (θ phase)", "space_group": "I4/mcm (140)", "shape": "a free-standing (100) film with both faces ending in Al that, as cut, lies 1.09 Å above the next layer, of Al", "atoms_in_the_bare_cut's_repeat": "Al12Cu4", "cover_on_the_upper_face": "Cl", "nominal_thickness_nm_at_r²SCAN's_lattice": 0.8, "series": ["The (100) films of CuAl2 (θ phase) with both faces ending in Al that, as cut, lies 1.09 Å above the next layer, of Al, with Cl on the upper face", "Covers on the 0.80 nm (100) film of CuAl2 (θ phase) with both faces ending in Al that, as cut, lies 1.09 Å above the next layer, of Al"], "about": "The ballistic conductance counts the channels that are open along the current, with the atoms at rest. It's the most that this perfect periodic structure could pass, with ideal contacts, and isn't a resistivity: a real line conducts far less once it's longer than a mean free path, and roughness can scatter its surface's states most.", "method": "Plane-wave PAW DFT in VASP, in r²SCAN, PBEsol and RPBE, at 450 eV, with the datasets Al, Cl and Cu, about 13 Å of vacuum and no dipole correction. The structure is r²SCAN's, and in PBEsol and RPBE it's scaled evenly to that method's own bulk volume, without being relaxed again. The self-consistent run, which gives the work function, has a Gaussian smearing of 0.06 eV, and k-points that span 60 Å or more. In its fixed potential we took the bands and their slopes at 696 k-points in r²SCAN, on a mesh that is 3 times as fine near the Fermi level. Our own script then continued each level linearly across its cell of that mesh, found the chemical potential at 300 K, and averaged the number of open channels over the electrons' energies. The bulk's values are calculated likewise, along the same direction. The nominal thickness is that of a layer that holds the conductor's atoms at the bulk's mean volume for an atom. The adsorption energy is over the bare film and half of a molecule of Cl2, at 0 K and with no zero-point energy, so a negative one binds. 1 fΩ m² is 10⁻¹⁵ Ω m², and one quantum is 77.5 µS.", "structure_found_by": "It's a flat cut through the crystal. It keeps r²SCAN's bulk lattice along its plane, in the shortest repeat. PBEsol relaxed all its atoms, both as cut and from a shaken start with no symmetry. The shaken one ended no lower, to within 6 meV, so r²SCAN then relaxed the other. Longer repeats and other packings weren't searched, so it needn't be the lowest form, and a real film might reconstruct or break up. One Cl atom in each repeat was then set on the upper face at 6 places in turn, and the whole film was shaken and relaxed in PBEsol. Those ended up to 0.04 eV apart, and r²SCAN relaxed the lowest, in any symmetry that it nearly had and that cost it no energy. It did the same for the next that was over 0.02 eV higher, and this is the lower of the two. Other coverages, other orders and starts beneath the face weren't tried. The cover has one atom in each repeat of the bare film, or 3.5 per nm². It's perfectly ordered, so it changes the bands but scatters nothing. Its atoms lie 4.8 Å apart, in rows that are 6.0 Å apart and run at 0° to [001] and 90° to [010]. r²SCAN's relaxation has 0.1 eV of smearing, and k-points that span 40 Å or more. With those it also tried a start with parallel moments and one with mixed signs. No moment of 0.1 μB stayed that lowers the cell by 3 meV, so the final runs start with no spin.", "tests": "Our sums gave free electrons' exact conductance within 1% in one, two and three dimensions, but they can miscount at a node or a small gap, usually upwards, unless the mesh there is very fine. Several metals' bulk conductances are within about 1% of those that a second code, our DFT code, gave by another method, and CoSi's and CuAl2's within 3%. A finer mesh moved most tested bulks' by at most about 1%. In seven films, of Cu, Ru, Mo, NiAl, MoP, CoSi and NbAs, a cutoff of 600 eV, 5 Å more vacuum, denser k-points or a finer mesh for the bands moved r²SCAN's conductance by at most 1.1%, its excess energy by 0.4% and its work function by 0.03 eV (0.7%). ", "lab_check": "The conductance hasn't been checked against measurements. The work functions missed our check, on 24 clean faces of ten elements, in films of 1.5 nm or more, against Derry, Kern and Worth's recommended values (as arXiv:1902.07811 quotes them). On average r²SCAN's were 0.28 eV (5.9%) off, PBEsol's 0.20 eV (4.2%) and RPBE's 0.41 eV (8.7%), mostly too low, where our mark was 5%. Their changes between faces were 38 to 43% off, against a mark of 35%, though about 89% had the right sign.", "results": {"r²SCAN": {"ballistic_conductance_along": {"[001]": {"in_quanta_of_2e2_over_h_per_nm_of_width": 7.86, "per_area_of_the_cross_section_per_fOhm_m2": 0.762, "the_bulk's_per_fOhm_m2": 1.11, "over_the_bulk's": 0.683, "over_the_bare_film's": 0.93, "quanta_with_the_chemical_potential_shifted_by_eV": {"-0.2": 7.72, "-0.1": 7.34, "+0.1": 7.14, "+0.2": 6.75}, "conductivity_over_the_bulk's_if_all_states_had_one_lifetime": 0.514}, "[010]": {"in_quanta_of_2e2_over_h_per_nm_of_width": 8.16, "per_area_of_the_cross_section_per_fOhm_m2": 0.791, "the_bulk's_per_fOhm_m2": 0.928, "over_the_bulk's": 0.852, "over_the_bare_film's": 1.06, "quanta_with_the_chemical_potential_shifted_by_eV": {"-0.2": 6.86, "-0.1": 7.24, "+0.1": 7.78, "+0.2": 7.43}, "conductivity_over_the_bulk's_if_all_states_had_one_lifetime": 0.707}}, "density_of_states_at_the_chemical_potential_per_eV_and_atom_of_the_conductor": 0.332, "the_bulk's_density_of_states": 0.309, "mean_of_the_two_faces'_work_functions_eV": 4.95, "adsorption_energy_eV_per_atom": -2.52}, "PBEsol": {"lengths_scaled_by": 1.0025, "ballistic_conductance_along": {"[001]": {"in_quanta_of_2e2_over_h_per_nm_of_width": 8.36, "per_area_of_the_cross_section_per_fOhm_m2": 0.809, "the_bulk's_per_fOhm_m2": 1.14, "over_the_bulk's": 0.707, "over_the_bare_film's": 0.948, "quanta_with_the_chemical_potential_shifted_by_eV": {"-0.2": 8.01, "-0.1": 7.87, "+0.1": 7.54, "+0.2": 7.36}, "conductivity_over_the_bulk's_if_all_states_had_one_lifetime": 0.559}, "[010]": {"in_quanta_of_2e2_over_h_per_nm_of_width": 8.38, "per_area_of_the_cross_section_per_fOhm_m2": 0.81, "the_bulk's_per_fOhm_m2": 0.954, "over_the_bulk's": 0.849, "over_the_bare_film's": 1.06, "quanta_with_the_chemical_potential_shifted_by_eV": {"-0.2": 7.23, "-0.1": 7.66, "+0.1": 7.97, "+0.2": 7.72}, "conductivity_over_the_bulk's_if_all_states_had_one_lifetime": 0.707}}, "density_of_states_at_the_chemical_potential_per_eV_and_atom_of_the_conductor": 0.346, "the_bulk's_density_of_states": 0.327, "mean_of_the_two_faces'_work_functions_eV": 4.88, "adsorption_energy_eV_per_atom": -2.26}, "RPBE": {"lengths_scaled_by": 1.0202, "ballistic_conductance_along": {"[001]": {"in_quanta_of_2e2_over_h_per_nm_of_width": 8.39, "per_area_of_the_cross_section_per_fOhm_m2": 0.797, "the_bulk's_per_fOhm_m2": 1.13, "over_the_bulk's": 0.706, "over_the_bare_film's": 0.954, "quanta_with_the_chemical_potential_shifted_by_eV": {"-0.2": 7.95, "-0.1": 7.97, "+0.1": 7.63, "+0.2": 7.34}, "conductivity_over_the_bulk's_if_all_states_had_one_lifetime": 0.571}, "[010]": {"in_quanta_of_2e2_over_h_per_nm_of_width": 8.18, "per_area_of_the_cross_section_per_fOhm_m2": 0.778, "the_bulk's_per_fOhm_m2": 0.943, "over_the_bulk's": 0.825, "over_the_bare_film's": 1.06, "quanta_with_the_chemical_potential_shifted_by_eV": {"-0.2": 7.32, "-0.1": 7.61, "+0.1": 7.77, "+0.2": 7.52}, "conductivity_over_the_bulk's_if_all_states_had_one_lifetime": 0.676}}, "density_of_states_at_the_chemical_potential_per_eV_and_atom_of_the_conductor": 0.353, "the_bulk's_density_of_states": 0.335, "mean_of_the_two_faces'_work_functions_eV": 4.85, "adsorption_energy_eV_per_atom": -2.15}}, "agreement_on_the_conductance_per_area": {"[001]": {"range_across_methods_as_percent_of_their_mean": 6, "it_is": "below the bulk's in every method"}, "[010]": {"range_across_methods_as_percent_of_their_mean": 4, "it_is": "below the bulk's in every method"}}, "inside_the_film": {"about": "In r²SCAN. The shares of the conductance along [001] weigh each state by its projections on the atoms' spheres, which favour d orbitals.", "layers": 8, "spacings_of_the_top_layers_in_the_bulk_and_here_A": [[1.089, 0.953], [0.954, 0.829], [0.954, 1.041]], "the_cover": {"atoms_per_nm2": 3.5, "height_over_the_conductor's_highest_atom_A": 2.07, "bonds_within_1.25_times_its_shortest_A": {"Al": [2.12]}, "percent_of_the_conductance": 2.0}, "percent_of_the_conductance_by_layer_from_the_top": [["Al2", 9.5], ["Al2", 9.2], ["Cu2", 23.7], ["Al2", 8.3], ["Al2", 7.7], ["Cu2", 21.7], ["Al2", 9.5], ["Al2", 8.5]]}, "structure_in_r²SCAN": {"repeat_A": [[4.7938, 0.0, 0.0], [0.0, 5.995, 0.0]], "currents'_directions": {"[001]": [1.0, 0.0, 0.0], "[010]": [0.0, -1.0, 0.0]}, "atoms_A": [["Al", 2.392, 3.946, 7.645], ["Al", 4.789, 2.015, 7.625], ["Al", 4.789, 5.008, 8.536], ["Al", 2.392, 0.903, 8.484], ["Cu", 5.99, 2.955, 9.649], ["Cu", 3.589, 2.955, 9.649], ["Al", 4.789, 0.906, 10.511], ["Al", 2.392, 5.028, 10.52], ["Al", 2.392, 1.968, 11.597], ["Al", 4.789, 4.021, 11.577], ["Cu", 3.597, 6.0, 12.628], ["Cu", 5.982, 6.0, 12.628], ["Al", 2.392, 3.932, 13.402], ["Al", 4.789, 2.112, 13.512], ["Al", 4.789, 4.725, 14.457], ["Al", 2.392, 1.406, 14.364], ["Cl", -0.005, 5.19, 16.53]]}, "run_times": ["r²SCAN relaxation of a bulk crystal, in VASP, 4 runs (1 to 6 atoms): 12 to 274 s each on 16 vCPUs (AMD EPYC).", "r²SCAN bands of a bulk crystal, in VASP (6 atoms): 454 s on 32 vCPUs (AMD EPYC).", "PBEsol relaxation of a bulk crystal, in VASP, 4 runs (1 to 6 atoms): 6 to 126 s each on 16 vCPUs (AMD EPYC).", "PBEsol bands of a bulk crystal, in VASP (6 atoms): 163 s on 32 vCPUs (AMD EPYC).", "RPBE relaxation of a bulk crystal, in VASP, 4 runs (1 to 6 atoms): 6 to 134 s each on 16 vCPUs (AMD EPYC).", "RPBE bands of a bulk crystal, in VASP (6 atoms): 176 s on 32 vCPUs (Intel Xeon).", "PBEsol relaxation of a film, in VASP, 10 runs (16 to 17 atoms): 124 to 1,351 s each on 16 vCPUs (AMD EPYC, Intel Xeon).", "r²SCAN relaxation of a film, in VASP, 3 runs (16 to 17 atoms): 1,596 to 2,476 s each on 16 vCPUs (AMD EPYC, Intel Xeon).", "r²SCAN single point of a film, in VASP, 7 runs (16 to 17 atoms): 363 to 1,806 s each on 16 vCPUs (AMD EPYC, Intel Xeon).", "r²SCAN bands of a film, in VASP, 2 runs (16 to 17 atoms): 6,072 to 13,687 s each on 16 vCPUs (AMD EPYC, Intel Xeon).", "r²SCAN single point of a bulk crystal, in VASP, 2 runs (1 to 6 atoms): 20 to 670 s each on 16 vCPUs (AMD EPYC, Intel Xeon).", "PBEsol bands of a film, in VASP, 2 runs (16 to 17 atoms): 3,527 to 4,012 s each on 16 vCPUs (AMD EPYC).", "PBEsol single point of a bulk crystal, in VASP, 2 runs (1 to 6 atoms): 5 to 186 s each on 16 vCPUs (AMD EPYC, Intel Xeon).", "RPBE bands of a film, in VASP, 2 runs (16 to 17 atoms): 3,732 to 5,810 s each on 16 vCPUs (AMD EPYC).", "RPBE single point of a bulk crystal, in VASP, 2 runs (1 to 6 atoms): 37 to 221 s each on 16 vCPUs (AMD EPYC).", "PBEsol relaxation of a film, in VASP, which ended unfinished, 6 runs (17 atoms): 1,682 to 4,106 s each on 16 vCPUs (AMD EPYC, Intel Xeon).", "r²SCAN relaxation of a molecule, in VASP, 2 runs (2 atoms): 20 to 36 s each on 16 vCPUs (Intel Xeon).", "r²SCAN single point of a molecule, in VASP (2 atoms): 18 s on 16 vCPUs (AMD EPYC).", "PBEsol single point of a film, in VASP (16 atoms): 552 s on 16 vCPUs (Intel Xeon).", "PBEsol relaxation of a molecule, in VASP, 2 runs (2 atoms): 10 to 11 s each on 16 vCPUs (Intel Xeon).", "PBEsol single point of a molecule, in VASP (2 atoms): 6 s on 16 vCPUs (Intel Xeon).", "RPBE single point of a film, in VASP (16 atoms): 252 s on 16 vCPUs (AMD EPYC).", "RPBE relaxation of a molecule, in VASP, 2 runs (2 atoms): 8 to 14 s each on 16 vCPUs (AMD EPYC).", "RPBE single point of a molecule, in VASP (2 atoms): 9 s on 16 vCPUs (AMD EPYC)."]}